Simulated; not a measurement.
{"material": "perovskite BaZrO₃ with 1 Zr for Ba and 1 Ba vacancy in 8 formula units, in the lowest arrangement found, stress-free", "wanted": "its permittivity, soft modes and gap, as a capacitor's dielectric", "method": "Plane-wave PAW DFT in VASP 6.6.1 (a patched build, r10), at 0 K and without spin, in a neutral periodic cell, Ba₆Zr₉O₂₄. It has a cutoff of 600 eV, mostly the GW potentials, a correction for Pulay stress, and 8 k-points, moved a quarter of a step off Γ. The learned potential PET-MAD relaxed all 3 distinct arrangements of the added and missing atoms. It then searched for distortions from 40 shaken starts, and PBEsol relaxed its lowest 3 minima and went on from the lowest. Each functional relaxed the atoms and the lattice itself, and went on downhill wherever a vibration at Γ was unstable, alone or with a strain, whose stiffness was taken from the learned potential. So only distortions with this cell's period were tried. Force constants are by central differences: along all 114 directions in PBEsol, and along the soft and polar ones (19 in r²SCAN+rVV10 and 18 in the LDA) in the others, with PBEsol's between the rest. Optical permittivities and Born charges are by perturbation theory, which VASP doesn't have for meta-GGAs. So each permittivity that is labelled r²SCAN+rVV10 has that functional's structure and forces, but PBEsol's optical part and Born charges on that structure. For fields of 1 MV/cm, the atoms are relaxed at fixed strain under the field's forces on their zero-field Born charges, with the symmetry that the field leaves. Gaps are on a finer mesh through Γ. A hybrid's is for the r²SCAN+rVV10 structure, as PBEsol's gap there plus the hybrid's change from it on a coarse mesh. The dielectric-dependent hybrid is PBE0 with its share of exact exchange set to 1 over PBEsol's mean optical permittivity there.", "definitions": "Permittivities are relative and at fixed strain, for one domain with classical ions at 0 K, and have no part from moving walls, hopping defects or carriers. a, b and c are the conventional axes of the ideal perovskite structure, as this cell deforms them. Where it shears them, values along a, b and c are along the three perpendicular directions that lie nearest to them. A mean is a third of the trace. A numerical range is for every force constant being 0.1 eV/Å² stiffer or softer, and a permittivity is given as over a value where a direction that carries a dipole is too flat to resolve. The permittivity between two fields is the change in electric displacement over the change in field, each applied to the relaxed cell. An axis's soft mode is the lowest transverse vibration that gives at least a tenth of the ions' permittivity along it, or else the one that gives most. Where several give about a tenth, a slight change in the forces can change which that is. A negative frequency is an imaginary one. A polar distortion is one that allows a polarisation which the ions on their ideal sites wouldn't, and may be only a dopant's off-centring. Shifts are from the nearest ideal sites, less the anions' mean shift. Their polarisation has no part from the electrons, and includes that of the atoms that move around a dopant or vacancy, which isn't ferroelectricity. Space groups hold within 0.012 Å, and coordinations are Hoppe's effective ones. A cell's framework is the bonds of the cations on Zr's sites, up to 1.3 times each one's mean length. The cell counts as its phase while it keeps most of the ideal framework's bonds, gains few others, and keeps roughly its shape, so it may be tilted, distorted, or rebuilt around a dopant.", "known_errors": ["Against measurements, where the first method is judged by marks that were set beforehand. In these checks alone, a cell with any polar distortion counts as having a 1/ε of 0, since none of the measured crystals is ferroelectric.", "1/ε of zirconates, hafnates, scandates and like perovskites at room temperature, in r²SCAN+rVV10, PBEsol and the LDA: 22 values are off by a mean 10%, 13% and 11%, or with signs −2.5%, −8% and −2.3% (mark 20%). That passes.", "1/ε between undoped oxides or their axes, in r²SCAN+rVV10, PBEsol and the LDA: 20 changes are off by 23%, 24% and 26% of their mean size (mark 50%); the sign is right in 20, 20 and 20 of 20 (mark 80%). That passes. Scored again afterwards, with each polar cell's own permittivity: 20 changes are off by 24%, 26% and 26% of their mean size; the sign is right in 20, 19 and 20 of 20.", "1/ε with doping or alloying, in rutile, perovskites and MgO, where Al in rutile has only a sign, in r²SCAN+rVV10, PBEsol and the LDA: 7 changes are off by 132%, 122% and 136% of their mean size (mark 50%); the sign is right in 8, 5 and 7 of 10 (mark 80%). That misses. Scored again afterwards, with each polar cell's own permittivity: 7 changes are off by 62%, 72% and 63% of their mean size; the sign is right in 8, 6 and 7 of 10.", "The permittivity in a field has no check against measurements for such oxides.", "Undoped oxides' soft modes at room temperature, in r²SCAN+rVV10, PBEsol and the LDA: 11 values are off by a mean 17%, 27% and 15%, or with signs −14%, −27% and −9% (mark 15%). That misses.", "Undoped oxides' lattice constants at room temperature, in r²SCAN+rVV10, PBEsol and the LDA: 12 values are off by a mean 0.2%, 0.3% and 1.2%, or with signs −0.2%, −0.3% and −1.2% (mark 0.5%). That passes.", "Undoped oxides' optical permittivity, which for the first method is PBEsol's on its structure, in r²SCAN+rVV10, PBEsol and the LDA: 7 values are off by a mean 15%, 16% and 15%, or with signs 15%, 16% and 15% (mark 10%). That misses.", "Undoped oxides' gaps, mostly optical ones, in HSE06, the dielectric-dependent hybrid, r²SCAN+rVV10, PBEsol and the LDA: 18 values are off by a mean 8%, 6%, 29%, 42% and 40%, or with signs −2.6%, 3.0%, −29%, −42% and −40% (mark 10%); 11 changes are off by 38%, 20%, 38%, 48% and 43% of their mean size (mark 50%); the sign is right in 10, 11, 10, 9 and 10 of 11 (mark 80%). That passes.", "A ferroelectric cell's permittivity is that of one frozen domain. So a dopant or strain that makes it more polar can lower it here, and yet raise it at room temperature, by bringing the Curie point nearer. No such permittivity has a check against measurements.", "A finer k-mesh moved a soft mode's force constant by up to 0.1 eV/Å² in rutile, anatase and SrTiO₃, which is about 3% of a permittivity of 100, and 30% of one of 1,000. Equivalent axes can differ by as much. Four cases were repeated whole on finer meshes, which moved their gaps by under 1%.", "In the first 63 repeats in Quantum ESPRESSO, with other potentials, PBEsol's 1/ε differed by a median 3%. Soft crystals differed more: KTaO₃'s permittivity was about 330 here and 2,500 there, and BaO's 109 and 75.", "A doped cell is one arrangement, and not an average over them. So the arrangement, and the cell's shape, can decide the sign of a change, and of a trend with the share.", "The learned potential slightly favours polar forms. Of the first 135 cells that were searched again from another seed, two ended lower, by 1 and 4 meV per formula unit. "], "doubts": ["Some of these results are doubtful; see the notes after them."], "static_permittivity_along_a_b_c": {"r²SCAN+rVV10": [29.6, 35.0, 33.9], "LDA": [28.6, 33.4, 34.0]}, "mean_static_permittivity": {"r²SCAN+rVV10": 32.8, "LDA": 32.0}, "optical_permittivity_along_a_b_c": {"LDA": [5.02, 4.94, 4.73]}, "its_share_of_the_ions'_permittivity": {"r²SCAN+rVV10": [0.19, 0.24, 0.17], "LDA": [0.14, 0.18]}, "gap_eV": {"r²SCAN+rVV10": 3.81, "LDA": 3.37, "HSE06": 4.91, "dielectric-dependent hybrid": 5.24}, "dielectric-dependent_hybrid's_share_of_exact_exchange": 0.204, "space_group": {"r²SCAN+rVV10": "Pmm2, with a polar distortion", "PBEsol": "Pmm2, with a polar distortion", "LDA": "Pmm2, with a polar distortion"}, "a_b_c_A": {"r²SCAN+rVV10": [4.109, 4.147, 4.175], "LDA": [4.072, 4.103, 4.123]}, "angles_deg": {"r²SCAN+rVV10": [90.0, 90.0, 90.0], "LDA": [90.0, 90.0, 90.0]}, "volume_per_formula_unit_A3": {"r²SCAN+rVV10": 71.16, "LDA": 68.89}, "mean_polar_shift_of_Zr_along_a_b_c_A": {"r²SCAN+rVV10": [0.0, 0.0, 0.171], "LDA": [0.0, 0.0, 0.176]}, "polarisation_of_the_ions'_shifts_by_formal_charges_uC_per_cm2": {"r²SCAN+rVV10": 21.6, "LDA": 23.1}, "mean_angle_at_the_anions_that_join_octahedra_deg": {"r²SCAN+rVV10": 161.9, "LDA": 161.4}, "what_explains_them_in_r²SCAN+rVV10": {"by_element": {"Ba": {"mean_bond_A": 2.858, "shortest_bond_A": 2.641, "coordination": 10.3, "largest_shift_A": 0.34}, "Zr": {"mean_bond_A": 2.115, "shortest_bond_A": 2.037, "coordination": 5.9, "largest_shift_A": 0.74}, "O": {"largest_shift_A": 0.72}}, "framework's_bonds": {"ideal": 48, "lost": 0, "new": 0}, "valence_edge": {"over_the_mean_potential_at_the_oxygen_cores_eV": 121.95, "elements'_shares": {"O": 0.99}}, "conduction_edge": {"over_the_mean_potential_at_the_oxygen_cores_eV": 125.76, "elements'_shares": {"Zr": 0.87, "O": 0.12}}}, "changes": {"from": "perovskite BaZrO₃, stress-free", "1000 over the mean static permittivity": {"r²SCAN+rVV10": 9.9, "LDA": 10.8, "methods_agree_on_the_sign": "yes"}, "the permittivity between fields of ±1 MV/cm along the most polarisable axis": {"r²SCAN+rVV10": -13.0, "LDA": -16.4, "methods_agree_on_the_sign": "yes"}, "the gap, in eV": {"r²SCAN+rVV10": 0.07, "LDA": 0.09, "HSE06": 0.16, "dielectric-dependent hybrid": 0.17, "methods_agree_on_the_sign": "yes"}}, "r²SCAN+rVV10_structure": {"cell_A": [[8.218, 0.0, 0.0], [0.0, 8.295, 0.0], [0.0, 0.0, 8.351]], "fractional_positions": {"Ba": "0.0000 0.0000 0.9853; 0.0000 0.0000 0.5054; 0.0000 0.5000 0.5331; 0.5000 0.0000 0.5142; 0.5000 0.5000 0.0035; 0.5000 0.5000 0.5058", "Zr": "0.5000 0.0000 0.0817; 0.2456 0.2559 0.2502; 0.2541 0.2472 0.7598; 0.2456 0.7441 0.2502; 0.2541 0.7528 0.7598; 0.7544 0.2559 0.2502; 0.7459 0.2472 0.7598; 0.7544 0.7441 0.2502; 0.7459 0.7528 0.7598", "O": "0.3127 0.1904 0.9994; 0.0000 0.2023 0.2295; 0.3117 0.0000 0.2532; 0.2327 0.2607 0.4941; 0.0000 0.2503 0.7660; 0.2377 0.0000 0.7218; 0.3127 0.8096 0.9994; 0.0000 0.7977 0.2295; 0.2387 0.5000 0.2240; 0.2327 0.7393 0.4941; 0.0000 0.7497 0.7660; 0.2630 0.5000 0.7622; 0.6873 0.1904 0.9994; 0.5000 0.2670 0.2579; 0.6883 0.0000 0.2532; 0.7673 0.2607 0.4941; 0.5000 0.2513 0.7142; 0.7623 0.0000 0.7218; 0.6873 0.8096 0.9994; 0.5000 0.7330 0.2579; 0.7613 0.5000 0.2240; 0.7673 0.7393 0.4941; 0.5000 0.7487 0.7142; 0.7370 0.5000 0.7622"}}, "notes_on_the_results": {"doubts": ["In r²SCAN+rVV10, PBEsol and the LDA the cell is polar, so its permittivity may be a frozen ferroelectric's, and far from that at room temperature."]}, "run_times": ["a search with the learned potential PET-MAD (39 atoms): 204 s on 16 vCPUs (Intel Xeon).", "PBEsol relaxation in VASP, 5 runs (39 atoms): 419 to 1,239 s each on 32 vCPUs (AMD EPYC).", "PBEsol forces on displaced atoms in VASP, 4 runs (39 atoms): 1,442 to 2,270 s each on 32 vCPUs (Intel Xeon).", "r²SCAN+rVV10 relaxation in VASP (39 atoms): 1,998 s on 32 vCPUs (AMD EPYC).", "PBEsol permittivity and Born charges by perturbation theory in VASP, 2 runs (39 atoms): 1,743 to 2,170 s each on 32 vCPUs (AMD EPYC).", "r²SCAN+rVV10 forces on displaced atoms in VASP, 5 runs (39 atoms): 893 to 1,299 s each on 32 vCPUs (AMD EPYC, Intel Xeon).", "r²SCAN+rVV10 relaxation under constant forces in VASP (39 atoms): 1,705 s on 32 vCPUs (Intel Xeon).", "r²SCAN+rVV10 levels on a fine mesh in VASP (39 atoms): 722 s on 32 vCPUs (Intel Xeon).", "PBEsol relaxation under constant forces in VASP (39 atoms): 466 s on 32 vCPUs (AMD EPYC).", "PBEsol levels on a fine mesh in VASP, 2 runs (39 atoms): 752 to 758 s each on 32 vCPUs (AMD EPYC).", "LDA relaxation in VASP (39 atoms): 304 s on 32 vCPUs (Intel Xeon).", "LDA forces on displaced atoms in VASP, 2 runs (39 atoms): 315 to 1,326 s each on 32 vCPUs (AMD EPYC, Intel Xeon).", "LDA permittivity and Born charges by perturbation theory in VASP (39 atoms): 1,680 s on 32 vCPUs (AMD EPYC).", "LDA relaxation under constant forces in VASP (39 atoms): 520 s on 32 vCPUs (Intel Xeon).", "LDA levels on a fine mesh in VASP (39 atoms): 605 s on 32 vCPUs (AMD EPYC).", "HSE06 single point in VASP (39 atoms): 1,194 s on 32 vCPUs (Intel Xeon).", "dielectric-dependent hybrid single point in VASP (39 atoms): 929 s on 32 vCPUs (Intel Xeon)."]}